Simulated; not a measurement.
{"formula": "La3PtGa3", "space_group": "C2/m", "property": "electric field gradients and quadrupole couplings", "method": {"name": "r²SCAN", "program": "dft", "known_error": "These runs use's own PAW data, which differ from the ground state's."}, "notes": ["The gradients are for atoms at rest. Vzz is the tensor's principal value of largest size. A coupling is the size of eQVzz/h, for the isotope's tabulated quadrupole moment Q (Stone, IAEA, INDC(NDS)-0833, 2021). A site's number counts its element's sites in the structure's order.", "Spin–orbit coupling is left out, which can move the gradients at and beside Pt. In our tests it moved some heavy elements' by next to nothing, and Bi's in Bi₂Se₃ by over half.", "We haven't compared a gradient at Pt with measurement, so the known error doesn't cover it."], "caution": "Some of these results are doubtful; see the notes after them.", "values": {"sites": {"La1": {"Vzz_1e21_V_per_m2": 7.33, "asymmetry": 0.77, "isotope": "139La", "quadrupole_coupling_size_MHz": 36.5, "highest_NQR_line_MHz": 7.34}, "La2": {"Vzz_1e21_V_per_m2": -2.08, "asymmetry": 0.98, "isotope": "139La", "quadrupole_coupling_size_MHz": 10.4, "highest_NQR_line_MHz": 1.99}, "La3": {"Vzz_1e21_V_per_m2": 6.38, "asymmetry": 0.92, "isotope": "139La", "quadrupole_coupling_size_MHz": 31.8, "highest_NQR_line_MHz": 6.19}, "Pt": {"Vzz_1e21_V_per_m2": 19.0, "asymmetry": 0.3, "Vzz_axis": "towards a neighbouring Ga"}, "Ga1": {"Vzz_1e21_V_per_m2": -6.12, "asymmetry": 0.54, "isotope": "69Ga", "quadrupole_coupling_size_MHz": 25.3, "highest_NQR_line_MHz": 13.3}, "Ga2": {"Vzz_1e21_V_per_m2": 2.53, "asymmetry": 0.53, "isotope": "69Ga", "quadrupole_coupling_size_MHz": 10.5, "highest_NQR_line_MHz": 5.47}, "Ga3": {"Vzz_1e21_V_per_m2": -3.39, "asymmetry": 0.69, "isotope": "69Ga", "quadrupole_coupling_size_MHz": 14.0, "highest_NQR_line_MHz": 7.55}}}, "structure": {"cell": {"a": 11.353, "b": 4.488, "c": 14.775, "beta": 108.69}, "sites": [["La", "4i", 0.0275, 0, 0.3861], ["La", "4i", 0.1085, 0, 0.9203], ["La", "4i", 0.2348, 0, 0.235], ["Pt", "4i", 0.2568, 0, 0.612], ["Ga", "4i", 0.3392, 0, 0.4621], ["Ga", "4i", 0.4011, 0, 0.9256], ["Ga", "4i", 0.4666, 0, 0.7674]], "relaxed_in": "r²SCAN", "starting_structure": "a guess, made by putting other elements into a known structure and scaling its cell"}, "ground_state": {"method": "r²SCAN", "program": "dft", "energy_above_hull_meV_per_atom": 66, "magnetic_order": "none"}, "notes_on_the_results": {"notes": ["By Löwdin's projections in the DFT code, Pt's d orbitals hold 8.93 electrons, and dxy + dx²−y² − (dxz + dyz)/2 − dz² is −0.01, with z along the axis of Vzz. These counts move charge from anions to cations, so they compare only between sites with like neighbours, and to about 0.03 electron. A positive imbalance makes Vzz more positive, but uneven p orbitals, which aren't counted, often outweigh it.", "The gradient at Pt is what is left of large parts that cancel.", "At La1, La2, La3, Ga1, Ga2 and Ga3, a coarser mesh of k-points may change the gradient by up to a quarter, or by 0.04 × 10²¹ V/m² where it is small.", "Where the asymmetry is near 1, Vzz's sign and axis say little."]}, "run_times": {"this_property": ["r²SCAN single point with electric field gradients (14 atoms, 576 k-points): 88 s on 16 vCPUs (Intel Xeon).", "r²SCAN single point with electric field gradients on a coarser k-mesh as a check (14 atoms, 288 k-points): 2.5 min on 4 vCPUs (Intel Xeon).", "r²SCAN single point (14 atoms, 288 k-points): 26 s on 16 vCPUs (AMD EPYC).", "Together these used 40 vCPU-minutes."]}}